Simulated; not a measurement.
{"formula": "Sc2Mn3Ru", "space_group": "C2/m", "property": "relaxed structure and formation energy", "method": {"name": "r²SCAN", "program": "our DFT code", "known_error": "On magnetic metals in our tests, it missed measured formation enthalpies by 0.08 eV per atom and volumes by 2% on average. Its competing phases and elements may have used any of our builds. Put on one zero, their energies agreed within 0.13 meV per atom in nine of ten, but about one magnetic run in fifty ended in another state."}, "notes": ["A learned potential took the relaxation's first steps, and DFT finished it. No distortion of lower symmetry was looked for, except any that an order of spins or orbitals brings, so the crystal may be unstable against one.", "In our tests the cohesive energies of 22 transition metals missed by 0.4 eV per atom on average, and a compound carries its elements' errors in proportion.", "The states at the Fermi level are averaged over about 0.1 eV.", "A label such as Mn1 counts that element's sites, in the structure's order.", "The formation energy is relative to hcp Sc (ferromagnetic in r²SCAN, unlike the real metal; the moments lower that metal by about 40 meV per Sc atom), antiferromagnetic δ-Mn (lower in r²SCAN than its usual form) and hcp Ru.", "Our list of phases has no other structure of this formula, so none was compared.", "r²SCAN can give a metal moments that are too large, or that the real one lacks, and can choose the wrong order.", "r²SCAN's large moments on Mn made several metals' volumes over 5% too large in our tests."], "values": {"formation_energy_eV_per_atom": -0.278, "energy_above_hull_meV_per_atom": 3, "cohesive_energy_eV_per_atom": 4.28, "band_gap_eV": 0.0, "states_at_fermi_level_per_eV_per_atom": 0.65, "unenhanced_sommerfeld_coefficient_mJ_per_K2_per_mol_of_atoms": 1.54, "density_g_per_cm3": 6.03, "volume_Å3_per_atom": 16.32, "magnetic_order": "ferrimagnetic", "kind_of_order_is_decided_in_this_method": true, "net_moment_μB_per_formula_unit": 2.46, "dimensions_of_bonding": 3, "is_polar": false, "nearest_neighbours_Å": {"Mn–Mn": 2.52, "Mn–Ru": 2.61, "Sc–Ru": 2.88}, "neighbours": {"Sc": "3 Ru (1 at 2.88 and 2 at 3.06 Å), 9 Mn at 2.99 to 3.11 Å and 4 Sc (1 at 3.09, 2 at 3.16 and 1 at 3.27 Å)", "Mn1": "4 Mn at 2.52 Å, 2 Ru at 2.61 Å and 6 Sc (2 at 3.02 and 4 at 3.11 Å) [icosahedron]", "Mn2": "4 Mn (2 at 2.52 and 2 at 2.64 Å), 2 Ru at 2.62 Å and 6 Sc (2 at 2.99, 2 at 3.01 and 2 at 3.10 Å) [icosahedron]", "Ru": "6 Mn (2 at 2.61 and 4 at 2.62 Å) and 6 Sc (2 at 2.88 and 4 at 3.06 Å) [icosahedron]"}, "lowest_mixture_of_other_formulas": [{"formula": "Sc6Mn23", "space_group": "Fm-3m", "share_of_atoms": 0.597, "formation_energy_eV_per_atom": -0.104, "structure_is_by_analogy": true}, {"formula": "Sc6MnRu5", "space_group": "Immm", "share_of_atoms": 0.321, "formation_energy_eV_per_atom": -0.535, "structure_is_from": "Alexandria"}, {"formula": "Sc3Ru2", "space_group": "I4/mmm", "share_of_atoms": 0.082, "formation_energy_eV_per_atom": -0.564, "structure_is_by_analogy": true}], "energy_above_that_mixture_meV_per_atom": 3}, "structure": {"cell": {"a": 8.57, "b": 5.281, "c": 5.224, "beta": 124.06}, "sites": [["Sc", "4i", 0.3722, 0, 0.6222], ["Mn", "2a", 0, 0, 0], ["Mn", "4e", 0.25, 0.25, 0], ["Ru", "2c", 0, 0, 0.5]], "relaxed_in": "r²SCAN", "before_relaxation": {"source": "a calculated one from the Alexandria database", "space_group": "C2/m", "cell": {"a": 8.357, "b": 5.12, "c": 5.16, "beta": 123.61}, "sites": [["Sc", "4i", 0.3741, 0, 0.6267], ["Mn", "2a", 0, 0, 0], ["Mn", "4e", 0.25, 0.25, 0], ["Ru", "2c", 0, 0, 0.5]]}}, "repeats": [{"of": "relaxation and ground state", "report": ["VASP relaxed Sc₂Mn₃Ru again in r²SCAN, from our DFT code's structure but with its own starting spins, with VASP's own PAW files and energies of the elements. Our DFT code's values are in brackets.", "It has space group C2/m, with a = 8.568 Å (8.570 Å), b = 5.282 Å (5.281 Å), c = 5.224 Å (5.224 Å), β = 124.09° (124.06°), and no atom shifted by more than 0.029 Å within the cell.", "Formation energy: −0.275 eV per atom (−0.278).", "Volume: 16.32 Å³ per atom (16.32).", "Gap: 0.00 eV (0.00).", "Net moment: 2.51 μB per formula unit (2.46).", "Largest site moment: 3.42 μB (3.41).", "Magnetism: ferrimagnetic, with a net moment of 2.51 μB per formula unit (μ₀M = 0.299 T). Spins are opposed in all of the Mn1–Mn2 pairs at 2.52 Å and in none of the Mn2–Mn2 pairs at 2.64 Å. The moments within atomic spheres, whose radii are about 0.4 of each atom's shortest bond and so grow with it, are Sc −0.21, Mn2 3.25, Mn1 −3.42, Ru 0.11 μB.", "This is the lowest state found from 17 collinear starts. On one structure from earlier in the search, far from the final one, rougher runs with fewer k-points give the states these energies in meV per Mn, by the share of Mn–Mn pairs that are opposed: this order (all at 2.52 Å, half at 2.58 Å, all at 4.50 Å, half at 4.56 Å and all at 4.59 Å), −262; all at 2.52 Å, half at 2.58 Å, none at 4.50 Å, half at 4.56 Å and all at 4.59 Å, −241; none at 2.52 Å, all at 2.58 Å, none at 4.50 Å, all at 4.56 Å and none at 4.59 Å, −234; all at 2.52 Å, half at 2.58 Å, none at 4.50 Å, half at 4.56 Å and none at 4.59 Å, −228; parallel on Mn with Sc opposed, 0. With each relaxed and with the full k-points, this state lies 250 meV per Mn below the state whose large Mn spins are parallel. The list leaves out further states, from −212 up.", "By our own fit to the orders' energies, the couplings compete. So a non-collinear order, which this search leaves out, is likely to be lower."], "run_times": {"this_calculation": ["The learned potential PET-OMat, finite-difference Hessian to precondition DFT's relaxation, 11 runs: from 7 s to 10 s (both of those: 6 atoms) on 4 vCPUs, summing to 96 s."]}}], "notes_on_the_results": {"notes": ["The hull is built from a list of measured and predicted phases of these elements, in the same method. Most of those were relaxed by a learned potential and then loosely by DFT, which in a few left the potential's cell as it was. Where a further search of such a phase's structure and magnetic order ended lower and lowers the hull, that result counts."]}, "run_times": {"relaxation_and_ground_state": ["The learned potential PET-OMat, first guess at the structure, which DFT may not use (6 atoms): 8 s on 4 vCPUs (AMD EPYC).", "Our DFT code, r²SCAN single point (6 atoms, 105 k-points, spin-polarised): 2.4 min on 4 vCPUs (AMD EPYC).", "Our DFT code, r²SCAN relaxation, 8 runs (spin-polarised): from 16 s (6 atoms, 448 k-points, 6 steps) to 61 s (6 atoms, 10×10×10 k-mesh, 5 steps) on 16 vCPUs (AMD EPYC), summing to 4.9 min.", "Our DFT code, r²SCAN single point, 3 runs (6 atoms, spin-polarised, light settings): from 18 s to 23 s (both of those: 8×8×8 k-mesh) on 4 vCPUs (AMD EPYC), summing to 63 s.", "Our DFT code, r²SCAN single point, 11 runs (spin-polarised): from 11 s (6 atoms, 8×8×8 k-mesh, light settings) to 48 s (12 atoms, 500 k-points) on 16 vCPUs (AMD EPYC), summing to 3.3 min.", "Our DFT code, r²SCAN single point with band energies (6 atoms, 10×10×10 k-mesh, bands at 629 k-points, spin-polarised): 23 s on 16 vCPUs (AMD EPYC).", "Together these used 2.5 vCPU-hours."]}}